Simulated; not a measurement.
{"formula": "RbCuPu2Se4", "space_group": "Cmcm", "property": "effective masses", "method": {"name": "r²SCAN+rVV10 without spin–orbit coupling or phonons, as the bare bands' conductivity masses, averaged over each edge's carriers at 300 K", "program": "The DFT code and BoltzTraP2 26.3.1", "known_error": "We have no test on magnets or on bands as narrow as its electrons', whose masses depend strongly on the functional, and whose real carriers often hop as small polarons."}, "notes": ["A carrier's mass is the harmonic mean over directions.", "The distance to the next band is the least at one k-point, among the states within 0.1 eV of the edge.", "The moments are held in their order, which a real crystal may have lost at 300 K. Another order, even of nearly the same energy, can halve or double a heavy mass.", "Values are capped at 50 mₑ. A heavier mass is only rough, and the interpolation's noise can make it far too light.", "In reality an actinide's 5f bands are much changed by spin–orbit coupling and by correlation, which are left out, so the figures for any edge that is made of them are only a rough guide.", "The remaining notes are on the crystal's structure and ground state.", "A partly filled 5f shell has several states in r²SCAN, and a calculation can end in one that is up to 0.1 eV per atom above the lowest, with another gap and another ranking of the magnetic orders.", "r²SCAN puts the filled 5f levels of plutonium too high and the empty ones too low, so the real gap may be much wider than r²SCAN's.", "r²SCAN+rVV10 can choose the wrong magnetic order, or give one to a crystal that really has none."], "caution": "Some of these results are doubtful; see the notes after them.", "structure": {"cell": {"a": 4.168, "b": 14.552, "c": 14.318}, "sites": [["Rb", "4c", 0, 0.1088, 0.25], ["Cu", "4c", 0, 0.8389, 0.25], ["Pu", "8f", 0, 0.3671, 0.0604], ["Se", "4a", 0, 0, 0], ["Se", "4c", 0, 0.4303, 0.25], ["Se", "8f", 0, 0.2606, 0.613]], "relaxed_in": "r²SCAN+rVV10", "starting_structure": "a calculated one from the Alexandria database"}, "values": {"electron_mass_mₑ": 6.3, "electron_masses_by_direction_mₑ": {"along a": 2.8, "along c": 12, "along b": 36}, "electron_density_of_states_mass_mₑ": 5.9, "effective_density_of_conduction_states_at_300_K_per_cm3": 3.6e+20, "distance_to_the_next_conduction_band_of_its_spin_eV": 0.0, "hole_mass_mₑ": 1.8, "hole_masses_by_direction_mₑ": {"along c": 1.1, "along a": 1.5, "along b": "over 50"}, "hole_density_of_states_mass_mₑ": 2.2, "effective_density_of_valence_states_at_300_K_per_cm3": 8.2e+19, "distance_to_the_next_valence_band_of_its_spin_eV": 0.03}, "ground_state": {"method": "r²SCAN+rVV10", "program": "dft", "energy_above_hull_meV_per_atom": 0, "magnetic_order": "antiferromagnetic"}, "notes_on_the_results": {"notes": ["Holes: 1.05 mₑ along c, 1.49 along a and 110 along b, with a harmonic mean of 1.84. Their density-of-states mass, with all bands and valleys, is 2.21 mₑ. At the edge's own wavevector, the next band of its spin lies 0.19 eV lower. Among the states within 0.1 eV of the edge, that vertical distance falls to about 0.03 eV.", "The gap of these bands, 0.46 eV, is well under HSE06's, 1.39, so their edges may be other states than the real ones, or have other shapes.", "The magnetic cell is twice as large as the crystal's primitive cell. That folds the bands, so the next band can be the same one, brought from another wavevector.", "A check of the slopes at some points suggests that the interpolation makes the electrons about 11% too heavy.", "The remaining notes are on the crystal's structure and ground state.", "The ground state's moments on plutonium are the spins alone, without the orbital moments that spin–orbit coupling brings. The real moments on plutonium, and their order, may be quite different, or they may vanish.", "The ground state's band edges weren't searched for again with spin–orbit coupling, so its gap with that may be too wide."]}, "run_times": {"this_property": ["r²SCAN+rVV10 single point with band energies, 9 runs (32 atoms, 48 k-points, spin-polarised): from 2.4 min (bands at 2 k-points) to 23 min (bands at 160 k-points) on 16 vCPUs, summing to 86 min.", "BoltzTraP2, band interpolation and Boltzmann transport (32 atoms, 40 bands, 240 irreducible k-points): 8 s on 4 vCPUs (AMD EPYC).", "Together these used 23 vCPU-hours."]}}